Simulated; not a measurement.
{"material": "amorphous Ti₁O₁.₂₂N₀.₅₂ on Ge", "family": "amorphous insulators on silicon, germanium and other cubic channels", "design": {"channel": "Ge", "host": "Ti", "guest": null, "share": 0.5, "nitrogen": 0.3}, "what": "one periodic stack of amorphous Ti₁O₁.₂₂N₀.₅₂ and Ge(001), with two interfaces", "formula": "Ti49Ge88N30O69", "method": "A stack is periodic, with two abrupt interfaces on Ge(001), and has no native oxide, interlayer, hydrogen or fixed charge. The insulator has just enough extra anions to take the electrons of the faces' cut bonds. The insulator was melted and quenched between the faces by the learned potential PET-MAD, with every mass set to 25 u, under restraints that keep the channel whole, its back bonds free of anions, the anions apart and the film unpolarised. Then r²SCAN relaxed it for up to about eight steps at one k-point, with the channel's inner planes held, and lined up the two sides by the potentials at their atoms. The insulator's edges are medians over 6 cells of the glass alone, which PET-MAD quenched and r²SCAN relaxed. They are from PBE0 with 1/ε∞ of exact exchange, in one snapshot of PET-MAD's zero-point and 300 K vibrations. The channel's edges are HSE06's at r²SCAN's lattice, with the valence edge raised as spin–orbit coupling raises r²SCAN's. The code is our DFT code, but for the channel's lattice and spin–orbit shift and the glass's ε∞, which are VASP's.", "check_against_measurements": {"summary": "This method failed its check, against internal photoemission from one group on 12 channels and photoemission from seven groups on silicon. Between channels, a change in the insulator's conduction edge over the channel's valence edge was 0.68 eV off (root mean square), where 0.5 was allowed and predicting no change gives 0.70. A change of insulator was 0.69 eV off for electrons, against 0.64, and 0.87 for holes, against 0.92. Without silica, both were about twice as far off as predicting no change. Against internal photoemission, the conduction edges of insulators other than silica lay 0.5 eV too low on silicon, on average, and 0.5 eV too high on germanium. Barriers for holes were 0.7 eV too high on average, and Al₂O₃'s and HfO₂'s on silicon 0.9 to 2.3 eV too high. Nine of the alloy channels weren't compared, SiGe among them. The channel's gap, which the barrier for electrons subtracts, is unchecked, as are the density, the permittivity and the bonds.", "properties": {}}, "caveats": ["The potential feels no long-range field, and it sets where the ions near the interface end up, and so the interface's dipole. Melting eight pairs again in r²SCAN moved their mean barriers by up to 0.7 eV, and the standard errors leave that out.", "A stack has a gap if r²SCAN gives it over 0.3 eV at its one k-point. The others are averaged in, and the mean is unsound if they are the majority.", "By our own rule, a cell is partly crystallised if its cations' strongest Bragg peak is over half a perfect crystal's. Glassy ones have 0.15 to 0.4 of it, and some lie between.", "The hybrid's gaps of these glasses can miss those of real films by about 2 eV either way. Silica's is 9.9 eV against a measured 8.9 (Afanas'ev and Stesmans, 2000)."], "this_stack": {"electron_barrier_ev": 0.889, "hole_barrier_ev": 1.579, "r2scan_gap_at_one_k_point_ev": 0.558}, "mean_of_all_stacks": {"electron_barrier_ev": 0.799, "hole_barrier_ev": 1.669, "percent_with_a_gap": 90.0}, "partly_crystallised": false, "strongest_bragg_peak_of_the_cations": 0.206, "mean_atom_of_the_channel_faces": {"bonds_to_insulator_anions": 1.938, "bonds_to_insulator_cations": 0.125, "bonds_along_the_face": 0.0, "share_with_under_four_bonds": 0.062}, "largest_force_left_ev_angstrom": 0.101, "quench_ps": 14.4, "structure_from_learned_potential": {"lattice_angstrom": [[11.361, 0.0, 0.0], [0.0, 11.361, 0.0], [0.0, 0.0, 30.293]], "sites_fractional": [["Ge", 0.9925, 0.9805, 0.4666], ["Ge", 0.2812, 0.2563, 0.4766], ["Ge", 0.0375, 0.5281, 0.4692], ["Ge", 0.25, 0.742, 0.4581], ["Ge", 0.4395, 0.959, 0.4771], ["Ge", 0.7837, 0.2745, 0.4725], ["Ge", 0.4969, 0.4831, 0.4606], ["Ge", 0.7619, 0.7766, 0.4694], ["Ge", 0.1355, 0.3692, 0.4266], ["Ge", 0.3765, 0.1191, 0.4252], ["Ge", 0.1216, 0.8696, 0.4168], ["Ge", 0.3832, 0.6222, 0.416], ["Ge", 0.6338, 0.3617, 0.4212], ["Ge", 0.8769, 0.1236, 0.424], ["Ge", 0.6115, 0.8843, 0.4271], ["Ge", 0.8777, 0.6283, 0.4256], ["Ge", 0.0024, 0.2506, 0.3777], ["Ge", 0.2494, 0.0022, 0.3755], ["Ge", 0.9938, 0.7467, 0.3736], ["Ge", 0.2501, 0.4954, 0.3751], ["Ge", 0.5006, 0.243, 0.3758], ["Ge", 0.7446, 0.0023, 0.3777], ["Ge", 0.5069, 0.7548, 0.3747], ["Ge", 0.7527, 0.5, 0.3772], ["Ge", 0.125, 0.125, 0.3281], ["Ge", 0.375, 0.375, 0.3281], ["Ge", 0.125, 0.625, 0.3281], ["Ge", 0.375, 0.875, 0.3281], ["Ge", 0.625, 0.125, 0.3281], ["Ge", 0.875, 0.375, 0.3281], ["Ge", 0.625, 0.625, 0.3281], ["Ge", 0.875, 0.875, 0.3281], ["Ge", 0.0, 0.0, 0.2813], ["Ge", 0.25, 0.25, 0.2813], ["Ge", 0.0, 0.5, 0.2813], ["Ge", 0.25, 0.75, 0.2813], ["Ge", 0.5, 0.0, 0.2813], ["Ge", 0.75, 0.25, 0.2813], ["Ge", 0.5, 0.5, 0.2813], ["Ge", 0.75, 0.75, 0.2813], ["Ge", 0.125, 0.375, 0.2344], ["Ge", 0.375, 0.125, 0.2344], ["Ge", 0.125, 0.875, 0.2344], ["Ge", 0.375, 0.625, 0.2344], ["Ge", 0.625, 0.375, 0.2344], ["Ge", 0.875, 0.125, 0.2344], ["Ge", 0.625, 0.875, 0.2344], ["Ge", 0.875, 0.625, 0.2344], ["Ge", 0.0, 0.25, 0.1875], ["Ge", 0.25, 0.0, 0.1875], ["Ge", 0.0, 0.75, 0.1875], ["Ge", 0.25, 0.5, 0.1875], ["Ge", 0.5, 0.25, 0.1875], ["Ge", 0.75, 0.0, 0.1875], ["Ge", 0.5, 0.75, 0.1875], ["Ge", 0.75, 0.5, 0.1875], ["Ge", 0.125, 0.125, 0.1406], ["Ge", 0.375, 0.375, 0.1406], ["Ge", 0.125, 0.625, 0.1406], ["Ge", 0.375, 0.875, 0.1406], ["Ge", 0.625, 0.125, 0.1406], ["Ge", 0.875, 0.375, 0.1406], ["Ge", 0.625, 0.625, 0.1406], ["Ge", 0.875, 0.875, 0.1406], ["Ge", 0.0015, 0.9965, 0.0944], ["Ge", 0.25, 0.2499, 0.0914], ["Ge", 0.9979, 0.5034, 0.0909], ["Ge", 0.2469, 0.7541, 0.0906], ["Ge", 0.4958, 0.0054, 0.0899], ["Ge", 0.7476, 0.2526, 0.0931], ["Ge", 0.4945, 0.5081, 0.0958], ["Ge", 0.7474, 0.756, 0.0928], ["Ge", 0.1162, 0.3688, 0.0446], ["Ge", 0.3827, 0.1409, 0.0393], ["Ge", 0.1179, 0.8766, 0.0422], ["Ge", 0.3806, 0.6329, 0.0457], ["Ge", 0.6223, 0.3904, 0.051], ["Ge", 0.868, 0.1146, 0.0506], ["Ge", 0.6267, 0.8836, 0.0439], ["Ge", 0.8817, 0.6445, 0.0449], ["Ge", 0.9969, 0.2203, 0.9999], ["Ge", 0.2255, 0.0274, 0.9986], ["Ge", 0.971, 0.7825, 0.987], ["Ge", 0.2651, 0.487, 0.0057], ["Ge", 0.4955, 0.3051, 0.9936], ["Ge", 0.7544, 0.0033, 0.9936], ["Ge", 0.5236, 0.7405, 0.9945], ["Ge", 0.7298, 0.5358, 0.0068], ["O", 0.0143, 0.4577, 0.8219], ["N", 0.4739, 0.257, 0.8741], ["N", 0.3753, 0.6407, 0.6625], ["N", 0.6858, 0.4843, 0.6779], ["Ti", 0.0205, 0.6041, 0.7882], ["Ti", 0.1756, 0.5774, 0.5586], ["N", 0.5273, 0.5018, 0.598], ["N", 0.5717, 0.5019, 0.5133], ["O", 0.3646, 0.6459, 0.8306], ["N", 0.7209, 0.0141, 0.5396], ["O", 0.1382, 0.8931, 0.8594], ["Ti", 0.8767, 0.9722, 0.5505], ["N", 0.0014, 0.2604, 0.7579], ["Ti", 0.3861, 0.495, 0.6337], ["O", 0.6282, 0.6305, 0.9784], ["O", 0.4712, 0.4311, 0.684], ["Ti", 0.2333, 0.7488, 0.8359], ["O", 0.5987, 0.7298, 0.6838], ["N", 0.594, 0.3056, 0.9451], ["Ti", 0.8184, 0.2051, 0.7857], ["Ti", 0.1786, 0.2591, 0.7651], ["O", 0.425, 0.1378, 0.7968], ["O", 0.4757, 0.7961, 0.9407], ["O", 0.9126, 0.3521, 0.8841], ["N", 0.2561, 0.9693, 0.9435], ["N", 0.6401, 0.5974, 0.7634], ["Ti", 0.4088, 0.9523, 0.9177], ["O", 0.487, 0.4312, 0.8244], ["Ti", 0.2287, 0.9813, 0.6422], ["Ti", 0.5656, 0.584, 0.7074], ["Ti", 0.1312, 0.6235, 0.9179], ["Ti", 0.6476, 0.3186, 0.6851], ["O", 0.9283, 0.6647, 0.6598], ["O", 0.496, 0.2614, 0.5532], ["O", 0.2934, 0.8679, 0.794], ["Ti", 0.9193, 0.1416, 0.8954], ["O", 0.7375, 0.1676, 0.899], ["O", 0.2933, 0.3452, 0.6377], ["Ti", 0.7165, 0.7019, 0.8026], ["Ti", 0.3626, 0.3026, 0.7014], ["Ti", 0.0085, 0.7918, 0.697], ["Ti", 0.1659, 0.0329, 0.8942], ["O", 0.9054, 0.8397, 0.5859], ["N", 0.0464, 0.9184, 0.7428], ["N", 0.2061, 0.2241, 0.7018], ["N", 0.1652, 0.0989, 0.7737], ["O", 0.6944, 0.8712, 0.626], ["O", 0.2179, 0.3064, 0.8302], ["O", 0.7807, 0.2613, 0.5327], ["Ti", 0.9871, 0.8314, 0.8749], ["N", 0.1385, 0.6932, 0.6911], ["O", 0.1775, 0.6426, 0.7774], ["O", 0.2709, 0.9732, 0.6993], ["Ti", 0.6869, 0.882, 0.6949], ["Ti", 0.4223, 0.9781, 0.8235], ["O", 0.8805, 0.873, 0.4884], ["Ti", 0.3838, 0.2925, 0.8203], ["Ti", 0.6965, 0.4714, 0.6175], ["Ti", 0.5539, 0.1001, 0.7564], ["O", 0.2076, 0.483, 0.699], ["N", 0.8688, 0.8396, 0.8311], ["O", 0.1643, 0.6282, 0.4864], ["Ti", 0.4587, 0.6928, 0.8828], ["Ti", 0.9281, 0.3615, 0.7188], ["Ti", 0.3641, 0.806, 0.5518], ["N", 0.5134, 0.7807, 0.5882], ["Ti", 0.2652, 0.6141, 0.7187], ["O", 0.114, 0.1278, 0.9797], ["N", 0.1426, 0.1122, 0.6144], ["O", 0.3897, 0.8477, 0.8653], ["O", 0.0414, 0.289, 0.5635], ["O", 0.4359, 0.68, 0.5241], ["Ti", 0.0589, 0.5554, 0.6697], ["Ti", 0.8165, 0.7564, 0.624], ["N", 0.5873, 0.6884, 0.8414], ["N", 0.4593, 0.9815, 0.5378], ["N", 0.3166, 0.8592, 0.4908], ["O", 0.5215, 0.9514, 0.7772], ["O", 0.469, 0.5447, 0.9058], ["N", 0.0037, 0.7359, 0.9305], ["Ti", 0.1155, 0.1471, 0.5552], ["O", 0.3694, 0.0974, 0.6271], ["Ti", 0.15, 0.2661, 0.6492], ["Ti", 0.5411, 0.4041, 0.89], ["O", 0.3697, 0.394, 0.9775], ["O", 0.1819, 0.5867, 0.9728], ["Ti", 0.2048, 0.952, 0.7538], ["N", 0.2698, 0.1784, 0.53], ["Ti", 0.9435, 0.0001, 0.6455], ["O", 0.2222, 0.7245, 0.5618], ["N", 0.019, 0.0394, 0.5212], ["O", 0.6556, 0.0367, 0.7053], ["Ti", 0.777, 0.3257, 0.9299], ["Ti", 0.5814, 0.6498, 0.5522], ["Ti", 0.574, 0.1517, 0.9046], ["O", 0.6615, 0.1698, 0.789], ["O", 0.3182, 0.8681, 0.6152], ["O", 0.7297, 0.8285, 0.7553], ["O", 0.6869, 0.7398, 0.5185], ["O", 0.8032, 0.3702, 0.7921], ["O", 0.0828, 0.1874, 0.8875], ["N", 0.5837, 0.0821, 0.6036], ["O", 0.3809, 0.3829, 0.4859], ["O", 0.0175, 0.37, 0.6669], ["O", 0.3025, 0.0545, 0.8669], ["Ti", 0.0099, 0.0915, 0.74], ["Ti", 0.9211, 0.3817, 0.5454], ["O", 0.258, 0.6978, 0.8968], ["O", 0.4943, 0.9209, 0.6745], ["Ti", 0.5123, 0.0747, 0.6595], ["O", 0.7025, 0.4229, 0.8774], ["O", 0.8452, 0.4452, 0.5889], ["O", 0.9772, 0.12, 0.6821], ["N", 0.8686, 0.0852, 0.5988], ["Ti", 0.4166, 0.1277, 0.5676], ["N", 0.8966, 0.2233, 0.9534], ["O", 0.9825, 0.5107, 0.7346], ["O", 0.976, 0.9912, 0.9018], ["O", 0.8639, 0.0504, 0.762], ["O", 0.3107, 0.4876, 0.568], ["N", 0.855, 0.8805, 0.679], ["O", 0.1103, 0.5499, 0.6124], ["O", 0.8551, 0.8856, 0.98], ["O", 0.7851, 0.2767, 0.7161], ["O", 0.8901, 0.3895, 0.4811], ["O", 0.7987, 0.4528, 0.9652], ["Ti", 0.4605, 0.4192, 0.5475], ["O", 0.5271, 0.0156, 0.869], ["O", 0.8434, 0.6032, 0.8212], ["O", 0.0775, 0.9022, 0.6503], ["O", 0.9469, 0.7267, 0.7544], ["O", 0.4202, 0.6009, 0.7463], ["O", 0.072, 0.6882, 0.8469], ["Ti", 0.7293, 0.164, 0.5828], ["Ti", 0.6088, 0.9375, 0.5737], ["Ti", 0.4985, 0.5803, 0.8002], ["O", 0.4924, 0.0627, 0.9483], ["Ti", 0.8381, 0.448, 0.84], ["O", 0.1327, 0.4625, 0.9003], ["N", 0.6818, 0.2949, 0.6271], ["O", 0.7216, 0.6412, 0.5982], ["N", 0.5027, 0.2003, 0.7034], ["Ti", 0.0822, 0.3544, 0.8647], ["N", 0.3388, 0.3323, 0.7598], ["Ti", 0.883, 0.8806, 0.774], ["O", 0.0292, 0.5094, 0.5284], ["O", 0.8845, 0.1611, 0.8354], ["Ti", 0.4531, 0.7817, 0.6449]]}, "structure_after_r2scan": {"lattice_angstrom": [[11.361, 0.0, 0.0], [0.0, 11.361, 0.0], [0.0, 0.0, 30.293]], "sites_fractional": [["Ge", 0.9916, 0.9779, 0.466], ["Ge", 0.2805, 0.2553, 0.4759], ["Ge", 0.0371, 0.5276, 0.4684], ["Ge", 0.2493, 0.7408, 0.458], ["Ge", 0.4403, 0.9569, 0.4765], ["Ge", 0.7834, 0.2723, 0.4715], ["Ge", 0.4963, 0.4793, 0.46], ["Ge", 0.7622, 0.7749, 0.4689], ["Ge", 0.1344, 0.3693, 0.4272], ["Ge", 0.3752, 0.1173, 0.4252], ["Ge", 0.1211, 0.8676, 0.417], ["Ge", 0.3832, 0.6207, 0.4172], ["Ge", 0.6329, 0.3603, 0.4205], ["Ge", 0.8771, 0.1212, 0.4238], ["Ge", 0.6116, 0.8808, 0.4272], ["Ge", 0.8778, 0.6276, 0.4259], ["Ge", 0.0022, 0.2507, 0.3773], ["Ge", 0.2486, 0.0007, 0.3751], ["Ge", 0.9929, 0.7462, 0.3732], ["Ge", 0.2503, 0.4947, 0.3751], ["Ge", 0.4993, 0.2413, 0.3753], ["Ge", 0.7436, 0.0012, 0.3772], ["Ge", 0.5055, 0.7529, 0.3744], ["Ge", 0.7533, 0.4995, 0.3768], ["Ge", 0.125, 0.125, 0.3281], ["Ge", 0.375, 0.375, 0.3281], ["Ge", 0.125, 0.625, 0.3281], ["Ge", 0.375, 0.875, 0.3281], ["Ge", 0.625, 0.125, 0.3281], ["Ge", 0.875, 0.375, 0.3281], ["Ge", 0.625, 0.625, 0.3281], ["Ge", 0.875, 0.875, 0.3281], ["Ge", 0.0, 0.0, 0.2813], ["Ge", 0.25, 0.25, 0.2813], ["Ge", 0.0, 0.5, 0.2813], ["Ge", 0.25, 0.75, 0.2813], ["Ge", 0.5, 0.0, 0.2813], ["Ge", 0.75, 0.25, 0.2813], ["Ge", 0.5, 0.5, 0.2813], ["Ge", 0.75, 0.75, 0.2813], ["Ge", 0.125, 0.375, 0.2344], ["Ge", 0.375, 0.125, 0.2344], ["Ge", 0.125, 0.875, 0.2344], ["Ge", 0.375, 0.625, 0.2344], ["Ge", 0.625, 0.375, 0.2344], ["Ge", 0.875, 0.125, 0.2344], ["Ge", 0.625, 0.875, 0.2344], ["Ge", 0.875, 0.625, 0.2344], ["Ge", 0.0, 0.25, 0.1875], ["Ge", 0.25, 0.0, 0.1875], ["Ge", 0.0, 0.75, 0.1875], ["Ge", 0.25, 0.5, 0.1875], ["Ge", 0.5, 0.25, 0.1875], ["Ge", 0.75, 0.0, 0.1875], ["Ge", 0.5, 0.75, 0.1875], ["Ge", 0.75, 0.5, 0.1875], ["Ge", 0.125, 0.125, 0.1406], ["Ge", 0.375, 0.375, 0.1406], ["Ge", 0.125, 0.625, 0.1406], ["Ge", 0.375, 0.875, 0.1406], ["Ge", 0.625, 0.125, 0.1406], ["Ge", 0.875, 0.375, 0.1406], ["Ge", 0.625, 0.625, 0.1406], ["Ge", 0.875, 0.875, 0.1406], ["Ge", 0.0045, 0.9924, 0.095], ["Ge", 0.2504, 0.2483, 0.0912], ["Ge", 0.9991, 0.5017, 0.0918], ["Ge", 0.2483, 0.7527, 0.0914], ["Ge", 0.4931, 0.0078, 0.0909], ["Ge", 0.7452, 0.2542, 0.0948], ["Ge", 0.4966, 0.506, 0.0961], ["Ge", 0.7505, 0.7531, 0.093], ["Ge", 0.1172, 0.3691, 0.0445], ["Ge", 0.3823, 0.139, 0.0382], ["Ge", 0.1219, 0.8741, 0.0419], ["Ge", 0.3799, 0.6288, 0.0462], ["Ge", 0.6209, 0.3863, 0.0504], ["Ge", 0.8811, 0.1302, 0.0535], ["Ge", 0.6126, 0.8732, 0.0454], ["Ge", 0.8825, 0.6382, 0.0448], ["Ge", 0.0023, 0.2231, 0.9979], ["Ge", 0.2273, 0.0245, 0.999], ["Ge", 0.9785, 0.7735, 0.9891], ["Ge", 0.2662, 0.4843, 0.006], ["Ge", 0.494, 0.3017, 0.9937], ["Ge", 0.7773, 0.9771, 0.015], ["Ge", 0.5214, 0.7285, 0.9941], ["Ge", 0.7312, 0.5287, 0.0074], ["O", 0.0139, 0.4513, 0.823], ["N", 0.4735, 0.2517, 0.8744], ["N", 0.3716, 0.6345, 0.6616], ["N", 0.6857, 0.4796, 0.6771], ["Ti", 0.0148, 0.5983, 0.788], ["Ti", 0.1764, 0.5722, 0.5574], ["N", 0.5261, 0.4955, 0.5976], ["N", 0.5705, 0.4985, 0.5128], ["O", 0.3637, 0.6388, 0.8311], ["N", 0.7214, 0.0105, 0.5388], ["O", 0.1376, 0.8853, 0.8603], ["Ti", 0.8772, 0.9666, 0.5503], ["N", 0.9995, 0.2534, 0.7583], ["Ti", 0.384, 0.4893, 0.6331], ["O", 0.6334, 0.6273, 0.979], ["O", 0.4712, 0.4243, 0.6837], ["Ti", 0.2274, 0.7391, 0.8351], ["O", 0.595, 0.7227, 0.6836], ["N", 0.5932, 0.302, 0.9455], ["Ti", 0.8141, 0.1982, 0.7865], ["Ti", 0.1754, 0.2523, 0.7653], ["O", 0.4225, 0.1292, 0.7974], ["O", 0.4749, 0.7882, 0.9419], ["O", 0.9135, 0.3433, 0.8855], ["N", 0.2561, 0.9644, 0.9442], ["N", 0.6369, 0.5855, 0.7631], ["Ti", 0.4095, 0.9472, 0.918], ["O", 0.4841, 0.4248, 0.8254], ["Ti", 0.2273, 0.9778, 0.6421], ["Ti", 0.5636, 0.5768, 0.7068], ["Ti", 0.131, 0.6174, 0.9177], ["Ti", 0.6459, 0.3145, 0.685], ["O", 0.9283, 0.6582, 0.6596], ["O", 0.4973, 0.2547, 0.5536], ["O", 0.2904, 0.8624, 0.7956], ["Ti", 0.9179, 0.1353, 0.8955], ["O", 0.737, 0.161, 0.9006], ["O", 0.293, 0.3421, 0.6369], ["Ti", 0.7124, 0.6906, 0.8009], ["Ti", 0.363, 0.2978, 0.7022], ["Ti", 0.0074, 0.7864, 0.6964], ["Ti", 0.1651, 0.0263, 0.8947], ["O", 0.9052, 0.8347, 0.5857], ["N", 0.0454, 0.913, 0.7425], ["N", 0.2061, 0.2215, 0.7013], ["N", 0.1632, 0.0927, 0.7732], ["O", 0.6943, 0.8632, 0.6257], ["O", 0.2156, 0.2975, 0.8303], ["O", 0.7807, 0.2567, 0.5316], ["Ti", 0.9872, 0.8267, 0.8761], ["N", 0.1376, 0.6882, 0.6906], ["O", 0.174, 0.6418, 0.7795], ["O", 0.2698, 0.9684, 0.6993], ["Ti", 0.6837, 0.8742, 0.6946], ["Ti", 0.4213, 0.971, 0.8239], ["O", 0.8804, 0.871, 0.488], ["Ti", 0.3814, 0.285, 0.8209], ["Ti", 0.6959, 0.4656, 0.6167], ["Ti", 0.5528, 0.0928, 0.7569], ["O", 0.2066, 0.4774, 0.6996], ["N", 0.8728, 0.8365, 0.8314], ["O", 0.1641, 0.6264, 0.4864], ["Ti", 0.4562, 0.6859, 0.8823], ["Ti", 0.9277, 0.3544, 0.7185], ["Ti", 0.3639, 0.8024, 0.5504], ["N", 0.513, 0.7765, 0.5874], ["Ti", 0.2635, 0.6096, 0.718], ["O", 0.1158, 0.1254, 0.9807], ["N", 0.1439, 0.1105, 0.6138], ["O", 0.3967, 0.842, 0.8667], ["O", 0.0385, 0.2851, 0.5616], ["O", 0.4385, 0.6807, 0.5216], ["Ti", 0.0579, 0.5502, 0.6681], ["Ti", 0.8141, 0.7506, 0.6232], ["N", 0.5854, 0.678, 0.8408], ["N", 0.4609, 0.9799, 0.5373], ["N", 0.3154, 0.8592, 0.4908], ["O", 0.5184, 0.9437, 0.7774], ["O", 0.4674, 0.5383, 0.9073], ["N", 0.0054, 0.7308, 0.9324], ["Ti", 0.1136, 0.1445, 0.5547], ["O", 0.3716, 0.0937, 0.6265], ["Ti", 0.151, 0.2648, 0.649], ["Ti", 0.5403, 0.4009, 0.89], ["O", 0.3678, 0.3891, 0.9781], ["O", 0.1829, 0.5828, 0.9728], ["Ti", 0.2037, 0.945, 0.7538], ["N", 0.2694, 0.1771, 0.5298], ["Ti", 0.9403, 0.9949, 0.6456], ["O", 0.225, 0.7184, 0.5616], ["N", 0.0194, 0.0348, 0.521], ["O", 0.6525, 0.0277, 0.7069], ["Ti", 0.7726, 0.3191, 0.9308], ["Ti", 0.5813, 0.6462, 0.5506], ["Ti", 0.5731, 0.1449, 0.9045], ["O", 0.6589, 0.1617, 0.7911], ["O", 0.3166, 0.8649, 0.6149], ["O", 0.7272, 0.819, 0.7557], ["O", 0.6895, 0.7364, 0.5183], ["O", 0.801, 0.3618, 0.795], ["O", 0.0819, 0.1801, 0.8889], ["N", 0.5893, 0.0742, 0.6051], ["O", 0.3812, 0.3799, 0.4856], ["O", 0.0162, 0.3677, 0.6663], ["O", 0.3024, 0.0464, 0.8679], ["Ti", 0.0059, 0.0837, 0.7405], ["Ti", 0.9189, 0.3789, 0.5438], ["O", 0.2576, 0.6913, 0.8964], ["O", 0.4945, 0.914, 0.6737], ["Ti", 0.5116, 0.0694, 0.6595], ["O", 0.7026, 0.4169, 0.8788], ["O", 0.845, 0.4393, 0.5883], ["O", 0.9725, 0.1137, 0.6827], ["N", 0.8691, 0.0811, 0.598], ["Ti", 0.4107, 0.1247, 0.5664], ["N", 0.8918, 0.2137, 0.9551], ["O", 0.9805, 0.5033, 0.7362], ["O", 0.9763, 0.9843, 0.9027], ["O", 0.8613, 0.0433, 0.7627], ["O", 0.3115, 0.4836, 0.5666], ["N", 0.8528, 0.8744, 0.6793], ["O", 0.1131, 0.5437, 0.6118], ["O", 0.861, 0.8824, 0.9833], ["O", 0.7825, 0.2735, 0.7178], ["O", 0.8871, 0.3895, 0.4799], ["O", 0.8013, 0.4455, 0.9662], ["Ti", 0.4616, 0.4132, 0.5471], ["O", 0.5278, 0.0125, 0.8692], ["O", 0.8432, 0.5962, 0.8204], ["O", 0.0758, 0.8996, 0.6507], ["O", 0.9471, 0.7223, 0.7539], ["O", 0.4182, 0.5945, 0.7456], ["O", 0.0692, 0.6796, 0.8498], ["Ti", 0.7289, 0.1585, 0.5821], ["Ti", 0.6079, 0.9347, 0.5732], ["Ti", 0.4932, 0.5721, 0.7996], ["O", 0.4969, 0.0546, 0.9491], ["Ti", 0.8397, 0.4418, 0.8415], ["O", 0.1323, 0.4549, 0.9013], ["N", 0.6823, 0.29, 0.6275], ["O", 0.7208, 0.6345, 0.5975], ["N", 0.5026, 0.1942, 0.7042], ["Ti", 0.0806, 0.3478, 0.8655], ["N", 0.3383, 0.3241, 0.7606], ["Ti", 0.8799, 0.8734, 0.774], ["O", 0.0276, 0.5066, 0.5276], ["O", 0.884, 0.1544, 0.8361], ["Ti", 0.4509, 0.7762, 0.6437]]}, "definitions": "The barrier for holes is the channel's valence edge less the insulator's, and that for electrons is the insulator's conduction edge less the channel's. By our own rule, the glass's valence edge passes over one filled level for every 20 anions, which in oxides usually puts it 0.2 to 0.7 eV under the highest, and with nitrogen can put it further. Its conduction edge passes over up to as many empty levels that are spread over fewer than ten atoms.", "run_times": ["r²SCAN and HSE06 on the channel's crystal in our DFT code (8 atoms): 44 s on 16 vCPUs (Intel Xeon).", "melt, quench and vibrations of the glass with PET-MAD, 6 runs (107 atoms): 1,959 to 2,448 s each on 4 vCPUs (AMD EPYC).", "r²SCAN relaxation of the glass in our DFT code, 6 runs (107 atoms): 174 to 356 s each on 16 vCPUs (AMD EPYC).", "levels of the glass in our DFT code, once with HSE06 and twice with dielectric-dependent PBE0, 6 runs (107 atoms): 289 to 565 s each on 16 vCPUs (AMD EPYC).", "melt and quench of the insulator on the channel with PET-MAD, 10 runs (236 atoms): 527 to 1,369 s each on 16 vCPUs (AMD EPYC, Intel Xeon).", "r²SCAN relaxation of the stack in our DFT code, 10 runs (236 atoms): 321 to 758 s each on 16 vCPUs (AMD EPYC, Intel Xeon)."]}